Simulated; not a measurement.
{"formula": "C24H36N2NiO8", "space_group": "P1", "property": "relaxed structure and formation energy", "method": {"name": "r²SCAN+rVV10", "program": "dft", "known_error": "On molecular and organic crystals with hydrogen in our tests, none with a Hubbard U, it put 14 formation energies 0.1 eV per atom below their measured enthalpies, and made volumes 5% too small, on average. Its competing phases and elements may have used any of our builds. Put on one zero, their energies agreed within 0.13 meV per atom in nine of ten, but about one magnetic run in fifty ended in another state."}, "notes": ["The hull is built from a list of measured and predicted phases of these elements, in the same method. Most of those were relaxed by a learned potential and then loosely by DFT, which in a few left the potential's cell as it was.", "In our tests the cohesive energies of 22 transition metals missed by 0.4 eV per atom on average, and a compound carries its elements' errors in proportion.", "The formation energy leaves out zero-point energy, which matters with so much hydrogen.", "The cohesive energy is relative to free atoms, and not to free molecules.", "An organic compound can lie far above the hull and still keep, since its bonds change only over high barriers.", "The groups are judged by their atoms' distances, and leave out bonds to metals.", "A label such as N1 counts that element's sites, in the structure's order.", "The formation energy is relative to N₂ molecules, H₂ molecules, ferromagnetic fcc Ni, graphite and O₂ molecules.", "Our list of phases has no other structure of this formula, so none was compared.", "Without a U, the gap in r²SCAN+rVV10 of a compound with moments on an open d shell can be several times too narrow.", "r²SCAN+rVV10 can choose the wrong magnetic order, or give one to a crystal that really has none."], "caution": "Some of these results are doubtful; see the notes after them.", "values": {"formation_energy_eV_per_atom": -0.332, "energy_above_hull_meV_per_atom": 135, "cohesive_energy_eV_per_atom": 4.65, "band_gap_eV": 2.86, "gap_is_direct": false, "least_direct_gap_eV": 3.46, "density_g_per_cm3": 1.47, "volume_Å3_per_atom": 8.59, "magnetic_order": "ferromagnetic", "kind_of_order_is_decided_in_this_method": false, "net_moment_μB_per_formula_unit": 2.0, "covalent_groups_of_non_metals_per_formula_unit": {"C12H16NO3": 2, "H2O": 2}, "dimensions_of_bonding": 0, "is_polar": true, "nearest_neighbours_Å": {"H–O": 0.97, "H–C": 1.08, "C–O": 1.25, "C–C": 1.39, "N–C": 1.47, "Ni–O": 2.0}, "neighbours": {"N1 and N2": "3 C at 1.47 to 1.51 Å and 1 Ni at 2.11 to 2.12 Å", "H1, H2, H3, H4, H5, H6, H7, H8, H9, H10, H12, H13, H14, H15, H16, H17, H18, H20, H22, H25, H26, H27, H28, H30, H31, H32, H33, H34, H35 and H36": "1 C at 1.08 to 1.10 Å", "H11 and H29": "1 O at 0.99 to 1.00 Å, facing 1 O at 1.58 to 1.71 Å (O–H···O 156 to 176°)", "H19": "1 O at 0.97 Å, facing 1 O at 2.21 Å (O–H···O 125°)", "H21, H23 and H24": "1 O at 0.97 to 0.98 Å, facing 1 O at 1.82 to 1.89 Å (O–H···O 158 to 172°)", "Ni": "4 O at 2.00 to 2.15 Å and 2 N at 2.11 and 2.12 Å [NiO₄N₂ octahedron, angles 81 to 102°]", "C1 and C8": "3 H at 1.09 to 1.10 Å and 1 N at 1.47 Å", "C2, C3, C9, C12, C13, C16, C17, C19, C21 and C23": "1 H at 1.08 to 1.09 Å and 2 C at 1.39 to 1.40 Å (C–C–C 120 to 121°)", "C4 and C7": "1 H at 1.10 Å, 1 N at 1.50 to 1.51 Å and 2 C at 1.52 to 1.54 Å", "C5 and C24": "1 H at 1.09 to 1.10 Å, 1 O at 1.43 to 1.44 Å and 2 C at 1.51 to 1.54 Å", "C6 and C22": "3 C at 1.39 to 1.51 Å", "C10 and C11": "3 H at 1.09 Å and 1 C at 1.52 Å", "C14 and C20": "2 H at 1.09 Å (107° apart), 1 N at 1.47 to 1.48 Å and 1 C at 1.52 Å (N–C–C 111 to 114°)", "C15 and C18": "2 O at 1.25 to 1.27 Å (123 to 124° apart) and 1 C at 1.52 Å", "O1 and O8": "1 H at 0.99 to 1.00 Å, 1 C at 1.43 to 1.44 Å and 1 Ni at 2.10 to 2.15 Å (C–O–Ni 105 to 107°)", "O2 and O7": "1 C at 1.26 to 1.27 Å and 1 Ni at 2.00 to 2.04 Å (C–O–Ni 115°)", "O3 and O5": "1 C at 1.25 Å", "O4 and O6": "2 H at 0.97 to 0.98 Å (100 to 105° apart)"}, "lowest_mixture_of_other_formulas": [{"formula": "C", "share_of_atoms": 0.289}, {"formula": "H2O", "space_group": "R-3", "share_of_atoms": 0.254, "formation_energy_eV_per_atom": -1.067, "structure_is_from": "the Materials Project"}, {"formula": "CH4", "space_group": "I-43m", "share_of_atoms": 0.246, "formation_energy_eV_per_atom": -0.258, "structure_is_from": "the Materials Project"}, {"formula": "NH3·H2O", "space_group": "Pbca", "share_of_atoms": 0.197, "formation_energy_eV_per_atom": -0.675}, {"formula": "Ni", "share_of_atoms": 0.014}], "energy_above_that_mixture_meV_per_atom": 135}, "structure": {"cell": {"a": 7.108, "b": 8.546, "c": 10.73, "alpha": 70.83, "beta": 83, "gamma": 84.66}, "sites": [["N", "1a", -0.0085, -0.0081, 0.0009], ["N", "1a", 0.2374, 0.4364, 0.7627], ["H", "1a", -0.0101, 0.8543, 0.2052], ["H", "1a", 0.0471, 0.6187, 0.8077], ["H", "1a", 0.1719, 0.6262, 0.5859], ["H", "1a", 0.1691, 0.8482, 0.9041], ["H", "1a", 0.2098, 0.5222, 0.9266], ["H", "1a", 0.2404, 0.4682, 0.4323], ["H", "1a", 0.2884, 0.6725, 0.7728], ["H", "1a", 0.266, 0.7271, 0.1101], ["H", "1a", 0.2856, 0.9495, 0.6654], ["H", "1a", 0.2891, 0.2834, 0.5604], ["H", "1a", 0.342, 0.1931, 0.0698], ["H", "1a", 0.341, 0.8294, 0.2114], ["H", "1a", 0.3713, 0.9197, 0.0358], ["H", "1a", 0.4415, 0.4506, 0.5158], ["H", "1a", 0.4428, 0.1379, 0.2483], ["H", "1a", 0.4846, 0.394, 0.8572], ["H", "1a", 0.5225, 0.0648, 0.4784], ["H", "1a", 0.5288, 0.4683, 0.6837], ["H", "1a", 0.548, 0.5174, 0.024], ["H", "1a", 0.5849, 0.8138, 0.3472], ["H", "1a", 0.6337, 0.7501, 0.8187], ["H", "1a", 0.6331, 0.6513, 0.1886], ["H", "1a", 0.6369, 0.9356, 0.7334], ["H", "1a", 0.7468, 0.5158, 0.9626], ["H", "1a", 0.7103, 0.9982, 0.9571], ["H", "1a", 0.731, 0.955, 0.1269], ["H", "1a", 0.7372, 0.7135, 0.5558], ["H", "1a", 0.8224, 0.3861, 0.246], ["H", "1a", 0.8437, 0.2257, 0.7156], ["H", "1a", 0.8843, 0.4964, 0.7135], ["H", "1a", 0.8817, 0.9718, 0.3928], ["H", "1a", 0.9428, 0.9082, 0.8455], ["H", "1a", 0.9727, 0.2835, 0.4572], ["H", "1a", 0.9601, 0.9008, 0.6216], ["H", "1a", 0.9533, 0.1552, 0.1693], ["H", "1a", 0.9633, 0.7467, 0.9985], ["Ni", "1a", 0.104, 0.2191, 0.8799], ["C", "1a", 0.019, 0.8648, 0.934], ["C", "1a", 0.0235, 0.9906, 0.4112], ["C", "1a", 0.0683, 0.9504, 0.5409], ["C", "1a", 0.0838, 0.9383, 0.1283], ["C", "1a", 0.0956, 0.095, 0.1673], ["C", "1a", 0.157, 0.0573, 0.3042], ["C", "1a", 0.172, 0.4905, 0.6252], ["C", "1a", 0.1937, 0.5712, 0.8207], ["C", "1a", 0.2488, 0.9765, 0.5652], ["C", "1a", 0.2774, 0.8489, 0.1195], ["C", "1a", 0.2945, 0.4177, 0.5293], ["C", "1a", 0.3372, 0.0839, 0.3293], ["C", "1a", 0.3825, 0.0428, 0.4593], ["C", "1a", 0.4411, 0.3863, 0.7653], ["C", "1a", 0.4783, 0.2057, 0.7715], ["C", "1a", 0.6734, 0.6993, 0.3688], ["C", "1a", 0.6974, 0.6081, 0.2813], ["C", "1a", 0.7344, 0.2115, 0.0092], ["C", "1a", 0.7592, 0.6431, 0.4866], ["C", "1a", 0.7866, 0.0296, 0.0274], ["C", "1a", 0.8052, 0.4583, 0.3136], ["C", "1a", 0.87, 0.4944, 0.5179], ["C", "1a", 0.8904, 0.401, 0.4315], ["C", "1a", 0.9662, 0.4397, 0.6441], ["O", "1a", 0.2042, 0.2121, 0.0629], ["O", "1a", 0.3427, 0.1111, 0.8195], ["O", "1a", 0.5711, 0.2492, 0.052], ["O", "1a", 0.6466, 0.5937, 0.9816], ["O", "1a", 0.6404, 0.1552, 0.7354], ["O", "1a", 0.6544, 0.8236, 0.7277], ["O", "1a", 0.8574, 0.3169, 0.9493], ["O", "1a", 0.976, 0.2626, 0.7047]], "relaxed_in": "r²SCAN+rVV10", "before_relaxation": {"source": "a measured one from the Crystallography Open Database", "space_group": "P1", "cell": {"a": 7.226, "b": 8.929, "c": 10.947, "alpha": 70.67, "beta": 81.67, "gamma": 82.43}, "sites": [["N", "1a", 0, 0, 0], ["N", "1a", 0.2243, 0.4297, 0.7649], ["H", "1a", 0.0197, 0.8814, 0.198], ["H", "1a", 0.0427, 0.5994, 0.82], ["H", "1a", 0.1567, 0.6014, 0.586], ["H", "1a", 0.1647, 0.8644, 0.908], ["H", "1a", 0.2017, 0.5174, 0.911], ["H", "1a", 0.2307, 0.4534, 0.447], ["H", "1a", 0.2547, 0.6454, 0.771], ["H", "1a", 0.2817, 0.7524, 0.103], ["H", "1a", 0.2877, 0.9464, 0.642], ["H", "1a", 0.2887, 0.2934, 0.57], ["H", "1a", 0.3287, 0.1924, 0.068], ["H", "1a", 0.3477, 0.8494, 0.199], ["H", "1a", 0.3667, 0.9354, 0.039], ["H", "1a", 0.4207, 0.4504, 0.518], ["H", "1a", 0.4237, 0.1314, 0.252], ["H", "1a", 0.4667, 0.3834, 0.847], ["H", "1a", 0.4947, 0.0604, 0.459], ["H", "1a", 0.5097, 0.4634, 0.685], ["H", "1a", 0.5397, 0.5574, 0.047], ["H", "1a", 0.6027, 0.7974, 0.347], ["H", "1a", 0.6317, 0.7784, 0.814], ["H", "1a", 0.6437, 0.6404, 0.216], ["H", "1a", 0.6607, 0.9354, 0.73], ["H", "1a", 0.7117, 0.5174, 0.969], ["H", "1a", 0.7337, 0.9994, 0.966], ["H", "1a", 0.7417, 0.9804, 0.12], ["H", "1a", 0.7427, 0.6994, 0.553], ["H", "1a", 0.8307, 0.3984, 0.263], ["H", "1a", 0.8707, 0.2324, 0.718], ["H", "1a", 0.8747, 0.4894, 0.707], ["H", "1a", 0.9157, 0.9804, 0.4], ["H", "1a", 0.9497, 0.9094, 0.861], ["H", "1a", 0.9647, 0.3114, 0.457], ["H", "1a", 0.9657, 0.9374, 0.606], ["H", "1a", 0.9707, 0.1554, 0.179], ["H", "1a", 0.9857, 0.7674, 0.994], ["Ni", "1a", 0.1027, 0.2192, 0.8796], ["C", "1a", 0.0333, 0.8744, 0.9338], ["C", "1a", 0.0336, 0.9917, 0.4053], ["C", "1a", 0.0814, 0.9522, 0.532], ["C", "1a", 0.0921, 0.9467, 0.1259], ["C", "1a", 0.0964, 0.0974, 0.1632], ["C", "1a", 0.1595, 0.0593, 0.2985], ["C", "1a", 0.1591, 0.4809, 0.6302], ["C", "1a", 0.1737, 0.5597, 0.8219], ["C", "1a", 0.2528, 0.979, 0.5522], ["C", "1a", 0.2868, 0.8611, 0.1154], ["C", "1a", 0.2897, 0.4143, 0.5331], ["C", "1a", 0.3341, 0.0854, 0.3197], ["C", "1a", 0.3807, 0.045, 0.4482], ["C", "1a", 0.431, 0.3834, 0.7653], ["C", "1a", 0.4764, 0.2096, 0.7715], ["C", "1a", 0.6842, 0.6909, 0.371], ["C", "1a", 0.7039, 0.6011, 0.2899], ["C", "1a", 0.7359, 0.2098, 0.0072], ["C", "1a", 0.7643, 0.6358, 0.4884], ["C", "1a", 0.7985, 0.0348, 0.0262], ["C", "1a", 0.8031, 0.4529, 0.325], ["C", "1a", 0.8684, 0.4872, 0.5223], ["C", "1a", 0.886, 0.3947, 0.4407], ["C", "1a", 0.9591, 0.4342, 0.6473], ["O", "1a", 0.2025, 0.2095, 0.06], ["O", "1a", 0.3458, 0.1181, 0.8163], ["O", "1a", 0.5715, 0.2452, 0.0485], ["O", "1a", 0.6308, 0.5933, 0.9826], ["O", "1a", 0.6409, 0.1618, 0.7391], ["O", "1a", 0.6693, 0.8318, 0.7328], ["O", "1a", 0.8553, 0.3111, 0.9504], ["O", "1a", 0.9756, 0.2619, 0.7066]]}}, "measured": ["The calculation began from the structure of COD 7005762 (Dalton Transactions, 2007, doi:10.1039/b705195f)."], "notes_on_the_results": {"notes": ["DFT reaches this structure both by itself and after a learned potential has taken the relaxation's first steps. No distortion of lower symmetry was looked for, except any that an order of spins or orbitals brings, so the crystal may be unstable against one.", "Another state ties with parallel spins, which are shown by convention.", "Its volume ends 7% smaller than in the measured structure from which it began. The calculation leaves out thermal and zero-point expansion.", "The strongest bonds, judged by their lengths, form separate NiC₂₄O₆N₂H₃₂ and H₂O groups, and the shortest contact between those is H–O at 1.58 Å. That joins two of one kind of part, and not parts of different kinds. Between atoms other than H it is O–O at 2.58 Å.", "The magnetic order is undecided, since the lowest states are too close to rank with confidence. The spins lie 7.1 Å or more apart and hardly couple, so they would be paramagnetic at all but the lowest temperatures.", "The band gap runs from the top of the valence bands at the zone-boundary point k = (0.5, 0, 0) in the majority spin to the bottom of the conduction bands at the zone-boundary point k = (0.5, 0.5, 0) in the other. The least direct gap within one spin lies at the zone-boundary point k = (0.5, 0.5, 0). Here k is in the reciprocal axes of the conventional cell."]}, "run_times": {"relaxation_and_ground_state": ["The learned potential PET-OMat, first guess at the structure, which DFT may not use (71 atoms): 61 s on 4 vCPUs (AMD EPYC).", "r²SCAN+rVV10 single point, 19 runs: from 10 s (71 atoms, 12 k-points, spin-polarised, light settings) to 2.5 min (71 atoms, 72 k-points, spin-polarised) on 16 vCPUs, summing to 11 min.", "r²SCAN+rVV10 relaxation, 6 runs (spin-polarised): from 34 s (71 atoms, 18 k-points, 2 steps) to 4.1 min (71 atoms, 72 k-points, 2 steps) on 16 vCPUs, summing to 12 min.", "r²SCAN+rVV10 single point with band energies, 2 runs (71 atoms, 72 k-points, spin-polarised): 3.7 min (bands at 68 k-points) and 4.2 min (bands at 96 k-points) on 16 vCPUs (Intel Xeon).", "Together these used 8.3 vCPU-hours."]}}